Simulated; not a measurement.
{"formula": "Mn2Fe4Al2C", "space_group": "P4/mmm", "property": "optical response and colour of a metal", "method": {"name": "r²SCAN", "program": "dft", "known_error": "In our tests on 21 metals, its reflectance near 633 nm missed the measured one by 4 percentage points in the median, but by 19 to 28 in copper, TiN and AuAl₂, and in an earlier test by 38 in VN."}, "notes": ["The spectrum is that of independent particles, without local fields or spin–orbit coupling. The free electrons' damping isn't calculated, but taken as 0.1 eV. The transitions between bands are smeared by 0.1 eV, and their lifetimes, which would smooth peaks and dips, are left out.", "A reflectance is a flat surface's at normal incidence, and the colour is that of its mirror reflection in daylight. They and ε are means over polarisations. The film is free-standing and has that mean ε, and the sunlight is AM1.5G. The sphere is far smaller than the wavelength, and a value for a range is a mean over photon energy.", "These are the figures of the magnetic order that is given, and can change much with that order. The plasma energy and colour can be far off if the moments are false.", "The lowest plasmon is taken as the first energy at which ε₁ rises through zero with an ε₂ under 2, or under 5 if that zero is sharp. The strongest peak of energy loss can lie far higher. Over 8 eV ε₁ often grazes zero, so the plasmon can be many eV wide, and another zero could have counted. Its energy hasn't been tested against measurement.", "The remaining notes are on the crystal's structure and ground state.", "r²SCAN puts the magnetic metals Cr, Fe and Co too low in energy beside many of their compounds, so one that has been made can seem unstable, most of all where that element is among its competing phases.", "r²SCAN can give a metal moments that are too large, or that the real one lacks, and can choose the wrong order."], "values": {"unscreened_plasma_energy_of_free_electrons_eV": 4.08, "least_unscreened_plasma_energy_over_polarisations_eV": 3.44, "polarisation_of_plasmon_and_onset": "across c", "lowest_plasmon_eV": 17.4, "interband_onset_eV": null, "reflectance_percent": {"450 nm": 47, "550 nm": 54, "633 nm": 56, "650 nm": 57}, "permittivity_at_633_nm": {"ε1": -1.9, "ε2": 21}, "interband_ε2": {"0.5 eV": 48, "0.75 eV": 29, "1 eV": 22, "1.25 eV": 21, "1.5 eV": 27, "2 eV": 21, "3 eV": 12, "5 eV": 7.6}, "plasmonic_quality_−ε1/ε2_at_633_nm": 0.09, "colour_CIELAB": {"L*": 78, "a*": 1, "b*": 6, "C*": 7}, "sunlight_absorbed_by_an_opaque_piece_percent": 44, "daylight_through_a_10_nm_film_percent": 25, "width_of_hyperbolic_range_eV": 0.0, "absorption_of_a_small_sphere_in_water_um2_per_um3": {"400 to 700 nm": 17, "700 to 1350 nm": 5.6}, "mean_interband_ε2_from_800_to_2500_nm": 27}, "structure": {"cell": {"a": 3.992, "c": 6.73}, "sites": [["Mn", "2e", 0, 0.5, 0.5], ["Fe", "2f", 0, 0.5, 0], ["Fe", "2g", 0, 0, 0.2162], ["Al", "2h", 0.5, 0.5, 0.2326], ["C", "1b", 0, 0, 0.5]], "relaxed_in": "r²SCAN", "starting_structure": "a calculated one, made by putting other elements into a structure from the Materials Project or the Crystallography Open Database and relaxing it with the learned potential PET-OMat"}, "ground_state": {"method": "r²SCAN", "program": "dft", "energy_above_hull_meV_per_atom": 41, "magnetic_order": "ferromagnetic"}, "notes_on_the_results": {"notes": ["The free electrons' plasma energy is 4.08 eV (4.4 across c and 3.4 along c). The plasmon is given for light polarised across c, where the crystal conducts best. That polarisation's ε₁ first rises through zero at 1.25 eV, but with an ε₂ of 17 that is too damped to count as a plasmon. The lowest zero that is sharp, or has little loss, is the plasmon at 17.40 eV.", "Up to 8 eV, the mean ε₂ of the transitions between bands has a local peak of 27 at 1.6 eV. For light polarised across c, the ε₂ of the transitions between bands is already over 1 at 0.3 eV, the lowest energy that is looked at, so no onset is given. A clear window, in which it stays under 1 just above the plasmon, is looked for only where the plasmon lies under 5 eV.", "At 633 nm, depending on the polarisation, it reflects 55% across c and 60% along c, a contrast of 5 points.", "The absorption of a small sphere of it in water has no strong, clear peak between 0.5 and 5 eV, but rises to 50 μm² per μm³ by 5 eV. The sphere's plasmon needs ε₁ near −3.5 and a small ε₂.", "From 5.67 eV to 7.06 eV, ε₁ is negative for one polarisation and positive for another, and that is the widest of several such stretches. But to count as hyperbolic it has to be larger in size than ε₂ in both, and no such range is 0.05 eV wide. Within that stretch it comes nearest at 6.30 eV, where ε is −0.94 + 6.8i across c and 0.94 + 6.8i along c."]}, "run_times": {"this_property": ["r²SCAN single point with independent-particle optics (9 atoms, 810 k-points, 405-point k-mesh for the optics, 128 bands, k·p interpolation between the k-points, spin-polarised): 2.4 min on 4 vCPUs (AMD EPYC)."]}}